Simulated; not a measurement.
{"formula": "NiAgAu2", "space_group": "P4/mmm", "property": "orbital make-up of the electronic states", "method": {"name": "r²SCAN, with Löwdin's projections of the states", "program": "our DFT code", "known_error": "In our tests on 61 crystals, our DFT code and VASP agreed within 0.05 eV on a centre and 1 point on a share nine times in ten, but another choice of orbitals often changes a share by 10 to 60% of itself, and typically moves a centre by 0.1 eV, or by 0.3 for an early metal's d and 0.7 for a metal's p."}, "notes": ["Our DFT code projects the states on free atoms' orbitals, made orthogonal by Löwdin's method, and our own script averages over energy, so counts and shares are approximate.", "A shell's centre is the mean energy of the middle 80% of its filled states, over all its element's atoms, and its marks are the means around their 10% and 90% points. Its count includes its share of the bonds, so a formally empty shell has one too.", "Energies are from the Fermi level, and states are counted down to −12 eV. A shell may have gaps between its marks, so its centre is a mean and needn't be a level. Weight in a distant band can pull a mark far out, and the centre too.", "Densities of states are of both spins, and are converged to about 5%, except beside narrow peaks and in dips. Those at the Fermi level are averaged over about 0.1 eV, so beside a steep edge they take in its tail.", "The rest of the states lies in shells that aren't named, such as most elements' outer s, or in no orbital, as between the atoms. Most metals' empty p shells aren't projected on, so their neighbours' counts and shares take in part of that weight.", "These states are calculated without spin–orbit coupling, which would split Au 5d."], "caution": "The crystal's structure or ground state is in some doubt; see the notes after the results.", "structure": {"cell": {"a": 2.92, "c": 7.355}, "sites": [["Ni", "1a", 0, 0, 0], ["Ag", "1b", 0, 0, 0.5], ["Au", "2h", 0.5, 0.5, 0.2222]], "relaxed_in": "r²SCAN", "starting_structure": "a calculated one from the Alexandria database"}, "values": {"filled_shells": {"Ni 3d": {"electrons_per_atom": 8.9, "centre_eV": -1.2, "lower_mark_eV": -3.6, "upper_mark_eV": -0.4}, "Ag 4d": {"electrons_per_atom": 9.9, "centre_eV": -4.62, "lower_mark_eV": -6.3, "upper_mark_eV": -3.1}, "Au 5d": {"electrons_per_atom": 9.7, "centre_eV": -4.54, "lower_mark_eV": -6.2, "upper_mark_eV": -2.4}}, "states_at_the_fermi_level_per_eV_per_atom": 0.29, "mean_states_per_eV_per_atom_in_ranges_from_the_fermi_level": {"−1.5 to 0 eV": 1.33, "−0.3 to 0 eV": 0.39, "0 to 0.3 eV": 0.45, "0 to 1.5 eV": 0.34}, "shares_at_the_fermi_level_percent": {"Ni 3d": 56, "Au 5d": 11, "Ag 4d": 2, "the rest": 31}, "states_at_the_fermi_level_per_eV_per_atom_of_its_element": {"Ni 3d": 0.65, "Ag 4d": 0.021, "Au 5d": 0.063}}, "ground_state": {"method": "r²SCAN", "program": "our DFT code", "energy_above_hull_meV_per_atom": 74, "magnetic_order": "antiferromagnetic"}, "notes_on_the_results": {"notes": ["Within 1.5 eV of the Fermi level the density of states, per eV and atom and averaged over about 0.1 eV, is highest (1.83) at −0.40 eV. It stays above half of that from −1.78 to −0.23 eV, which reaches beyond those 1.5 eV. Within 1.5 eV of the Fermi level it is lowest (0.22) at −0.10 eV.", "The remaining notes are on the crystal's structure and ground state.", "Only some starts reach its moments, and DFT often gives such a metal moments that the real one lacks, so this one's may not be real."]}, "run_times": {"this_property": ["Our DFT code, r²SCAN single point with density of states (8 atoms, 9×9×9 k-mesh, 17×17×17 k-mesh for the density of states, spin-polarised): 33 s on 16 vCPUs (AMD EPYC)."]}}